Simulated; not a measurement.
{"material": "amorphous AlNbO₄ on InAs", "family": "amorphous insulators on silicon, germanium and other cubic channels", "design": {"channel": "InAs", "host": "Al", "guest": "Nb", "share": 0.5, "nitrogen": 0}, "what": "one periodic stack of amorphous AlNbO₄ and InAs(001), with two interfaces", "formula": "Al27In48Nb27As40O120", "method": "A stack is periodic, with two abrupt interfaces on InAs(001), and has no native oxide, interlayer, hydrogen or fixed charge. Both of the channel's faces end in In. The insulator has just enough extra anions to take the electrons of the faces' cut bonds. The insulator was melted and quenched between the faces by the learned potential PET-MAD, with every mass set to 25 u, under restraints that keep the channel whole, its back bonds free of anions, the anions apart and the film unpolarised. Then r²SCAN relaxed it for up to about eight steps at one k-point, with the channel's inner planes held, and lined up the two sides by the potentials at their atoms. The insulator's edges are medians over 6 cells of the glass alone, which PET-MAD quenched and r²SCAN relaxed. They are from PBE0 with 1/ε∞ of exact exchange, in one snapshot of PET-MAD's zero-point and 300 K vibrations. The channel's edges are HSE06's at r²SCAN's lattice, with the valence edge raised as spin–orbit coupling raises r²SCAN's. The code is our DFT code, but for the channel's lattice and spin–orbit shift and the glass's ε∞, which are VASP's.", "check_against_measurements": {"summary": "This method failed its check, against internal photoemission from one group on 12 channels and photoemission from seven groups on silicon. Between channels, a change in the insulator's conduction edge over the channel's valence edge was 0.68 eV off (root mean square), where 0.5 was allowed and predicting no change gives 0.70. A change of insulator was 0.69 eV off for electrons, against 0.64, and 0.87 for holes, against 0.92. Without silica, both were about twice as far off as predicting no change. Against internal photoemission, the conduction edges of insulators other than silica lay 0.5 eV too low on silicon, on average, and 0.5 eV too high on germanium. Barriers for holes were 0.7 eV too high on average, and Al₂O₃'s and HfO₂'s on silicon 0.9 to 2.3 eV too high. Nine of the alloy channels weren't compared, SiGe among them. The channel's gap, which the barrier for electrons subtracts, is unchecked, as are the density, the permittivity and the bonds.", "properties": {}}, "caveats": ["The potential feels no long-range field, and it sets where the ions near the interface end up, and so the interface's dipole. Melting eight pairs again in r²SCAN moved their mean barriers by up to 0.7 eV, and the standard errors leave that out.", "A stack has a gap if r²SCAN gives it over 0.3 eV at its one k-point. The others are averaged in, and the mean is unsound if they are the majority.", "By our own rule, a cell is partly crystallised if its cations' strongest Bragg peak is over half a perfect crystal's. Glassy ones have 0.15 to 0.4 of it, and some lie between.", "The hybrid's gaps of these glasses can miss those of real films by about 2 eV either way. Silica's is 9.9 eV against a measured 8.9 (Afanas'ev and Stesmans, 2000)."], "against_photoemission": "This very pair wasn't compared. In the check's Al₂O₃ on InAs, the insulator's conduction edge over the channel's valence edge is 0.26 eV above one group's measured value, and the barrier for holes is 0.80 eV above what follows from that group's gap of the insulator. This design may miss by another amount.", "this_stack": {"electron_barrier_ev": 2.976, "hole_barrier_ev": 2.657, "r2scan_gap_at_one_k_point_ev": 1.27}, "mean_of_all_stacks": {"electron_barrier_ev": 2.671, "hole_barrier_ev": 2.96, "percent_with_a_gap": 100.0}, "partly_crystallised": false, "strongest_bragg_peak_of_the_cations": 0.205, "mean_atom_of_the_channel_faces": {"bonds_to_insulator_anions": 2.438, "bonds_to_insulator_cations": 0.312, "bonds_along_the_face": 0.0, "share_with_under_four_bonds": 0.0}, "largest_force_left_ev_angstrom": 0.068, "quench_ps": 13.8, "structure_from_learned_potential": {"lattice_angstrom": [[12.219, 0.0, 0.0], [0.0, 12.219, 0.0], [0.0, 0.0, 37.133]], "sites_fractional": [["In", 0.0117, 0.0099, 0.409], ["In", 0.2978, 0.2941, 0.4059], ["In", 0.9926, 0.4948, 0.413], ["In", 0.2676, 0.6804, 0.425], ["In", 0.5305, 0.024, 0.4108], ["In", 0.7451, 0.2596, 0.3985], ["In", 0.5389, 0.5003, 0.408], ["In", 0.7583, 0.7447, 0.4217], ["As", 0.1294, 0.381, 0.372], ["As", 0.3793, 0.1252, 0.3715], ["As", 0.1402, 0.864, 0.3781], ["As", 0.3887, 0.6208, 0.371], ["As", 0.6279, 0.3825, 0.3586], ["As", 0.88, 0.1248, 0.3676], ["As", 0.6393, 0.8751, 0.3742], ["As", 0.8762, 0.6319, 0.3726], ["In", 0.0057, 0.254, 0.329], ["In", 0.2439, 0.9948, 0.3315], ["In", 0.0077, 0.7585, 0.3321], ["In", 0.2534, 0.5066, 0.3293], ["In", 0.4952, 0.2448, 0.3266], ["In", 0.7507, 0.9989, 0.3287], ["In", 0.5052, 0.759, 0.331], ["In", 0.763, 0.5142, 0.3267], ["As", 0.125, 0.125, 0.2879], ["As", 0.375, 0.375, 0.2879], ["As", 0.125, 0.625, 0.2879], ["As", 0.375, 0.875, 0.2879], ["As", 0.625, 0.125, 0.2879], ["As", 0.875, 0.375, 0.2879], ["As", 0.625, 0.625, 0.2879], ["As", 0.875, 0.875, 0.2879], ["In", 0.0, 0.0, 0.2468], ["In", 0.25, 0.25, 0.2468], ["In", 0.0, 0.5, 0.2468], ["In", 0.25, 0.75, 0.2468], ["In", 0.5, 0.0, 0.2468], ["In", 0.75, 0.25, 0.2468], ["In", 0.5, 0.5, 0.2468], ["In", 0.75, 0.75, 0.2468], ["As", 0.125, 0.375, 0.2057], ["As", 0.375, 0.125, 0.2057], ["As", 0.125, 0.875, 0.2057], ["As", 0.375, 0.625, 0.2057], ["As", 0.625, 0.375, 0.2057], ["As", 0.875, 0.125, 0.2057], ["As", 0.625, 0.875, 0.2057], ["As", 0.875, 0.625, 0.2057], ["In", 0.0, 0.25, 0.1645], ["In", 0.25, 0.0, 0.1645], ["In", 0.0, 0.75, 0.1645], ["In", 0.25, 0.5, 0.1645], ["In", 0.5, 0.25, 0.1645], ["In", 0.75, 0.0, 0.1645], ["In", 0.5, 0.75, 0.1645], ["In", 0.75, 0.5, 0.1645], ["As", 0.125, 0.125, 0.1234], ["As", 0.375, 0.375, 0.1234], ["As", 0.125, 0.625, 0.1234], ["As", 0.375, 0.875, 0.1234], ["As", 0.625, 0.125, 0.1234], ["As", 0.875, 0.375, 0.1234], ["As", 0.625, 0.625, 0.1234], ["As", 0.875, 0.875, 0.1234], ["In", 0.9978, 0.0046, 0.0847], ["In", 0.2394, 0.2613, 0.082], ["In", 0.9965, 0.5021, 0.0825], ["In", 0.2564, 0.7447, 0.0841], ["In", 0.5033, 0.9946, 0.0845], ["In", 0.7503, 0.2505, 0.0823], ["In", 0.4902, 0.5083, 0.0832], ["In", 0.7496, 0.7492, 0.082], ["As", 0.1181, 0.3894, 0.0364], ["As", 0.3634, 0.1158, 0.0476], ["As", 0.1199, 0.869, 0.0498], ["As", 0.3741, 0.6312, 0.0383], ["As", 0.6091, 0.373, 0.0461], ["As", 0.885, 0.1307, 0.0424], ["As", 0.6242, 0.8745, 0.0403], ["As", 0.8616, 0.6132, 0.0398], ["In", 0.9664, 0.2839, 0.9986], ["In", 0.2482, 0.9812, 0.0087], ["In", 0.9915, 0.7532, 0.0094], ["In", 0.2224, 0.5382, 0.9965], ["In", 0.5104, 0.2127, 0.0116], ["In", 0.7498, 0.0097, 0.0054], ["In", 0.523, 0.7332, 0.9978], ["In", 0.7228, 0.4904, 0.0009], ["Nb", 0.6541, 0.8075, 0.6387], ["Al", 0.821, 0.2435, 0.5268], ["O", 0.1678, 0.1549, 0.658], ["Nb", 0.42, 0.2583, 0.5284], ["Al", 0.3814, 0.6389, 0.5824], ["Nb", 0.9737, 0.8574, 0.5684], ["O", 0.5788, 0.963, 0.6541], ["Al", 0.6032, 0.552, 0.9322], ["O", 0.829, 0.8359, 0.8994], ["Al", 0.3501, 0.0262, 0.5514], ["Nb", 0.4714, 0.4822, 0.7841], ["Al", 0.6017, 0.9771, 0.5699], ["O", 0.341, 0.5553, 0.7885], ["O", 0.5653, 0.7377, 0.6706], ["O", 0.2532, 0.8671, 0.9046], ["O", 0.75, 0.1248, 0.6936], ["O", 0.4258, 0.3514, 0.7612], ["O", 0.3468, 0.7726, 0.4662], ["Nb", 0.0798, 0.8716, 0.7197], ["O", 0.5534, 0.5155, 0.6746], ["O", 0.7481, 0.9133, 0.7316], ["O", 0.121, 0.6757, 0.9802], ["Al", 0.4551, 0.0067, 0.6743], ["Nb", 0.6905, 0.2714, 0.9545], ["Al", 0.3733, 0.6749, 0.8151], ["O", 0.282, 0.0391, 0.5932], ["Nb", 0.8812, 0.9224, 0.9366], ["O", 0.5104, 0.6626, 0.5688], ["Nb", 0.7699, 0.4177, 0.469], ["Nb", 0.1881, 0.1357, 0.4733], ["O", 0.8145, 0.3451, 0.982], ["O", 0.9424, 0.9953, 0.5904], ["Al", 0.6448, 0.3536, 0.5818], ["O", 0.1236, 0.8339, 0.5644], ["O", 0.5287, 0.2158, 0.4971], ["O", 0.2902, 0.5192, 0.9483], ["Al", 0.2811, 0.9163, 0.7901], ["Al", 0.4104, 0.5247, 0.6615], ["Nb", 0.9812, 0.4865, 0.5262], ["O", 0.3664, 0.893, 0.6726], ["O", 0.6187, 0.6106, 0.9768], ["O", 0.1031, 0.6353, 0.43], ["O", 0.3491, 0.3754, 0.5093], ["O", 0.3603, 0.0264, 0.7706], ["O", 0.048, 0.0104, 0.7035], ["O", 0.7527, 0.9872, 0.9503], ["Al", 0.3854, 0.6634, 0.4963], ["O", 0.3561, 0.799, 0.7957], ["O", 0.101, 0.157, 0.5142], ["Nb", 0.3794, 0.2768, 0.6882], ["Nb", 0.16, 0.7618, 0.9362], ["Nb", 0.7893, 0.6093, 0.5842], ["O", 0.9345, 0.2253, 0.5591], ["O", 0.4888, 0.8061, 0.9471], ["O", 0.234, 0.965, 0.8302], ["Nb", 0.2601, 0.1721, 0.6168], ["O", 0.0382, 0.2604, 0.949], ["O", 0.2583, 0.0044, 0.4594], ["O", 0.2733, 0.8437, 0.9707], ["Al", 0.2522, 0.985, 0.8738], ["Nb", 0.6067, 0.772, 0.7956], ["Nb", 0.2931, 0.7695, 0.6597], ["O", 0.5699, 0.9177, 0.7895], ["O", 0.5344, 0.0105, 0.7167], ["Nb", 0.8403, 0.1194, 0.5881], ["Nb", 0.4002, 0.1668, 0.9247], ["O", 0.9184, 0.5262, 0.5706], ["O", 0.8915, 0.8697, 0.9855], ["O", 0.4764, 0.5554, 0.912], ["O", 0.5549, 0.7359, 0.7429], ["O", 0.1376, 0.7872, 0.491], ["O", 0.3566, 0.6487, 0.6791], ["O", 0.637, 0.4008, 0.4477], ["Nb", 0.3292, 0.552, 0.8989], ["Nb", 0.1, 0.1291, 0.9348], ["Nb", 0.3802, 0.2034, 0.7739], ["O", 0.8523, 0.1805, 0.6318], ["O", 0.0862, 0.3854, 0.5362], ["O", 0.6433, 0.4206, 0.948], ["Nb", 0.6883, 0.9917, 0.6944], ["O", 0.2702, 0.2078, 0.9412], ["Nb", 0.8189, 0.9665, 0.4918], ["Al", 0.6122, 0.3781, 0.6678], ["O", 0.3173, 0.9064, 0.5247], ["Al", 0.4318, 0.3633, 0.6019], ["O", 0.8512, 0.3858, 0.4263], ["O", 0.6191, 0.64, 0.4324], ["O", 0.7312, 0.5548, 0.4886], ["O", 0.5122, 0.2314, 0.9545], ["O", 0.9666, 0.0475, 0.9265], ["O", 0.5927, 0.8458, 0.5933], ["O", 0.9514, 0.8042, 0.7338], ["O", 0.4022, 0.4114, 0.4294], ["Nb", 0.6089, 0.6328, 0.7125], ["O", 0.7487, 0.2547, 0.4845], ["O", 0.3648, 0.2494, 0.5788], ["Al", 0.828, 0.2394, 0.6761], ["O", 0.3087, 0.7312, 0.612], ["O", 0.7473, 0.3532, 0.6743], ["Al", 0.3872, 0.3337, 0.8504], ["O", 0.1835, 0.6493, 0.9067], ["O", 0.7136, 0.0384, 0.5907], ["O", 0.172, 0.888, 0.7572], ["O", 0.8589, 0.3849, 0.5152], ["O", 0.9135, 0.7483, 0.4552], ["O", 0.5664, 0.3476, 0.6233], ["O", 0.5182, 0.6434, 0.8075], ["Al", 0.0562, 0.1412, 0.685], ["O", 0.0878, 0.1341, 0.4364], ["O", 0.546, 0.7423, 0.5005], ["O", 0.5217, 0.1527, 0.7766], ["O", 0.4322, 0.2434, 0.8841], ["O", 0.3881, 0.1251, 0.6616], ["Al", 0.6057, 0.6215, 0.4793], ["O", 0.765, 0.8889, 0.6617], ["O", 0.4842, 0.9474, 0.4625], ["O", 0.9066, 0.9951, 0.4547], ["O", 0.7537, 0.6742, 0.7129], ["O", 0.7317, 0.249, 0.5656], ["O", 0.6683, 0.163, 0.9945], ["O", 0.4891, 0.4116, 0.8281], ["O", 0.3255, 0.2468, 0.818], ["O", 0.1514, 0.793, 0.6813], ["O", 0.7257, 0.6899, 0.5492], ["O", 0.3037, 0.4236, 0.8748], ["O", 0.3364, 0.3074, 0.6373], ["O", 0.3043, 0.2093, 0.7279], ["O", 0.0333, 0.6331, 0.5235], ["O", 0.2613, 0.2584, 0.4585], ["O", 0.1684, 0.0869, 0.8921], ["O", 0.7105, 0.4816, 0.5851], ["Al", 0.6388, 0.168, 0.4727], ["O", 0.3217, 0.1345, 0.5202], ["O", 0.1465, 0.2254, 0.5894], ["O", 0.8597, 0.649, 0.8495], ["O", 0.3857, 0.0201, 0.8974], ["O", 0.8301, 0.0882, 0.5241], ["O", 0.6474, 0.7777, 0.8456], ["O", 0.9677, 0.5194, 0.4717], ["O", 0.724, 0.8429, 0.4673], ["O", 0.6247, 0.1629, 0.4257], ["O", 0.4863, 0.0474, 0.5606], ["Al", 0.8093, 0.7835, 0.7395], ["O", 0.4815, 0.5508, 0.4871], ["O", 0.7496, 0.7507, 0.7811], ["O", 0.5831, 0.5218, 0.7483], ["O", 0.6347, 0.895, 0.5322], ["O", 0.0282, 0.8248, 0.9317], ["Al", 0.5037, 0.0137, 0.7635], ["O", 0.9029, 0.8706, 0.524], ["O", 0.7339, 0.6786, 0.6267], ["Al", 0.3503, 0.9124, 0.4766], ["O", 0.3428, 0.6524, 0.8603], ["Al", 0.0739, 0.2448, 0.5499], ["O", 0.3922, 0.5118, 0.6123], ["Al", 0.3725, 0.4603, 0.4725], ["Nb", 0.3807, 0.905, 0.9371], ["Nb", 0.0342, 0.6855, 0.4734], ["O", 0.6717, 0.0307, 0.4814], ["Al", 0.5954, 0.7576, 0.5491], ["O", 0.5173, 0.3604, 0.5589], ["Al", 0.2189, 0.7956, 0.5312], ["O", 0.9106, 0.7447, 0.5913], ["O", 0.3119, 0.6814, 0.5391], ["Nb", 0.7608, 0.714, 0.874], ["O", 0.4007, 0.0267, 0.9661], ["O", 0.9575, 0.2308, 0.6944], ["Al", 0.5989, 0.8916, 0.4857], ["O", 0.704, 0.6132, 0.9067], ["O", 0.527, 0.2868, 0.6934], ["O", 0.7448, 0.2142, 0.9168], ["O", 0.3505, 0.4273, 0.6898], ["O", 0.2858, 0.5746, 0.4717], ["O", 0.1383, 0.0552, 0.9755]]}, "structure_after_r2scan": {"lattice_angstrom": [[12.219, 0.0, 0.0], [0.0, 12.219, 0.0], [0.0, 0.0, 37.133]], "sites_fractional": [["In", 0.0083, 0.002, 0.4075], ["In", 0.2976, 0.2839, 0.4046], ["In", 0.9938, 0.485, 0.4114], ["In", 0.2679, 0.6663, 0.4246], ["In", 0.5274, 0.0133, 0.4098], ["In", 0.7381, 0.2552, 0.3985], ["In", 0.5395, 0.4895, 0.4068], ["In", 0.7582, 0.7319, 0.4198], ["As", 0.131, 0.3737, 0.3708], ["As", 0.3778, 0.1158, 0.3705], ["As", 0.1386, 0.8581, 0.3776], ["As", 0.3897, 0.6153, 0.3703], ["As", 0.6265, 0.3759, 0.3564], ["As", 0.8769, 0.1223, 0.368], ["As", 0.6405, 0.8685, 0.3733], ["As", 0.8781, 0.6243, 0.3715], ["In", 0.0024, 0.2502, 0.329], ["In", 0.2396, 0.9902, 0.3313], ["In", 0.006, 0.7562, 0.3319], ["In", 0.2517, 0.5041, 0.3294], ["In", 0.4909, 0.2396, 0.3265], ["In", 0.7491, 0.9975, 0.3287], ["In", 0.5037, 0.7566, 0.3309], ["In", 0.761, 0.5113, 0.3265], ["As", 0.125, 0.125, 0.2879], ["As", 0.375, 0.375, 0.2879], ["As", 0.125, 0.625, 0.2879], ["As", 0.375, 0.875, 0.2879], ["As", 0.625, 0.125, 0.2879], ["As", 0.875, 0.375, 0.2879], ["As", 0.625, 0.625, 0.2879], ["As", 0.875, 0.875, 0.2879], ["In", 0.0, 0.0, 0.2468], ["In", 0.25, 0.25, 0.2468], ["In", 0.0, 0.5, 0.2468], ["In", 0.25, 0.75, 0.2468], ["In", 0.5, 0.0, 0.2468], ["In", 0.75, 0.25, 0.2468], ["In", 0.5, 0.5, 0.2468], ["In", 0.75, 0.75, 0.2468], ["As", 0.125, 0.375, 0.2057], ["As", 0.375, 0.125, 0.2057], ["As", 0.125, 0.875, 0.2057], ["As", 0.375, 0.625, 0.2057], ["As", 0.625, 0.375, 0.2057], ["As", 0.875, 0.125, 0.2057], ["As", 0.625, 0.875, 0.2057], ["As", 0.875, 0.625, 0.2057], ["In", 0.0, 0.25, 0.1645], ["In", 0.25, 0.0, 0.1645], ["In", 0.0, 0.75, 0.1645], ["In", 0.25, 0.5, 0.1645], ["In", 0.5, 0.25, 0.1645], ["In", 0.75, 0.0, 0.1645], ["In", 0.5, 0.75, 0.1645], ["In", 0.75, 0.5, 0.1645], ["As", 0.125, 0.125, 0.1234], ["As", 0.375, 0.375, 0.1234], ["As", 0.125, 0.625, 0.1234], ["As", 0.375, 0.875, 0.1234], ["As", 0.625, 0.125, 0.1234], ["As", 0.875, 0.375, 0.1234], ["As", 0.625, 0.625, 0.1234], ["As", 0.875, 0.875, 0.1234], ["In", 0.996, 0.0061, 0.0843], ["In", 0.2413, 0.2591, 0.0816], ["In", 0.9991, 0.4995, 0.0817], ["In", 0.2583, 0.7425, 0.0834], ["In", 0.5035, 0.9948, 0.0837], ["In", 0.7524, 0.2488, 0.0813], ["In", 0.4933, 0.5054, 0.0821], ["In", 0.751, 0.748, 0.0814], ["As", 0.1213, 0.3862, 0.0356], ["As", 0.3643, 0.1144, 0.0453], ["As", 0.1149, 0.8642, 0.0503], ["As", 0.3776, 0.6301, 0.0369], ["As", 0.6109, 0.369, 0.0444], ["As", 0.8866, 0.1298, 0.04], ["As", 0.6279, 0.8762, 0.0394], ["As", 0.864, 0.611, 0.0388], ["In", 0.9735, 0.2797, 0.9958], ["In", 0.2434, 0.975, 0.0102], ["In", 0.994, 0.7493, 0.0071], ["In", 0.2272, 0.5335, 0.9952], ["In", 0.5126, 0.2091, 0.0084], ["In", 0.754, 0.0069, 0.0019], ["In", 0.5275, 0.7356, 0.997], ["In", 0.7261, 0.4875, 0.9995], ["Nb", 0.6537, 0.7909, 0.6363], ["Al", 0.8212, 0.2279, 0.5239], ["O", 0.1677, 0.1328, 0.6565], ["Nb", 0.4197, 0.2425, 0.5263], ["Al", 0.3791, 0.6219, 0.5811], ["Nb", 0.9721, 0.8399, 0.5653], ["O", 0.5781, 0.9432, 0.6514], ["Al", 0.6052, 0.5551, 0.9325], ["O", 0.839, 0.8355, 0.895], ["Al", 0.3486, 0.0118, 0.5491], ["Nb", 0.4762, 0.4702, 0.7819], ["Al", 0.601, 0.9624, 0.5679], ["O", 0.3469, 0.5462, 0.7855], ["O", 0.5666, 0.7194, 0.6682], ["O", 0.2632, 0.8699, 0.9065], ["O", 0.7498, 0.1068, 0.6894], ["O", 0.4234, 0.3399, 0.7587], ["O", 0.3475, 0.7588, 0.4649], ["Nb", 0.0886, 0.8479, 0.7227], ["O", 0.5577, 0.4971, 0.6721], ["O", 0.7554, 0.8974, 0.7281], ["O", 0.1337, 0.6785, 0.9812], ["Al", 0.4555, 0.9881, 0.6722], ["Nb", 0.6953, 0.2729, 0.9533], ["Al", 0.384, 0.6585, 0.8145], ["O", 0.2792, 0.0244, 0.5903], ["Nb", 0.8899, 0.9182, 0.9336], ["O", 0.5072, 0.6492, 0.5669], ["Nb", 0.7747, 0.4054, 0.4668], ["Nb", 0.1887, 0.1221, 0.4717], ["O", 0.8209, 0.3418, 0.9808], ["O", 0.9396, 0.9773, 0.587], ["Al", 0.6444, 0.3363, 0.5797], ["O", 0.1219, 0.8174, 0.5618], ["O", 0.5294, 0.2027, 0.4949], ["O", 0.2829, 0.4961, 0.9465], ["Al", 0.2989, 0.8984, 0.7901], ["Al", 0.4156, 0.5068, 0.6593], ["Nb", 0.983, 0.4715, 0.5243], ["O", 0.3671, 0.8742, 0.6703], ["O", 0.6206, 0.6107, 0.9771], ["O", 0.1031, 0.6228, 0.4283], ["O", 0.35, 0.3608, 0.5075], ["O", 0.3653, 0.0123, 0.7687], ["O", 0.0641, 0.9883, 0.7063], ["O", 0.761, 0.9833, 0.9471], ["Al", 0.3886, 0.6501, 0.4952], ["O", 0.39, 0.7882, 0.7959], ["O", 0.1035, 0.1418, 0.513], ["Nb", 0.3817, 0.2573, 0.6859], ["Nb", 0.1728, 0.7654, 0.9374], ["Nb", 0.7863, 0.5934, 0.5812], ["O", 0.9341, 0.208, 0.5558], ["O", 0.5013, 0.8086, 0.9455], ["O", 0.2504, 0.9429, 0.8304], ["Nb", 0.2574, 0.1553, 0.6151], ["O", 0.0473, 0.2542, 0.9468], ["O", 0.255, 0.9893, 0.4567], ["O", 0.2903, 0.8478, 0.9724], ["Al", 0.2625, 0.9804, 0.8732], ["Nb", 0.5987, 0.7649, 0.7939], ["Nb", 0.2945, 0.7484, 0.6595], ["O", 0.5803, 0.9126, 0.7843], ["O", 0.5361, 0.997, 0.7135], ["Nb", 0.8402, 0.1031, 0.5852], ["Nb", 0.4127, 0.166, 0.9228], ["O", 0.9164, 0.5095, 0.5677], ["O", 0.8948, 0.8641, 0.9828], ["O", 0.4748, 0.5539, 0.9144], ["O", 0.5527, 0.7197, 0.7401], ["O", 0.1386, 0.7732, 0.4885], ["O", 0.3628, 0.6294, 0.6783], ["O", 0.6432, 0.3845, 0.444], ["Nb", 0.331, 0.5408, 0.8989], ["Nb", 0.111, 0.1244, 0.9313], ["Nb", 0.3814, 0.1944, 0.7721], ["O", 0.8545, 0.166, 0.6284], ["O", 0.0879, 0.3698, 0.534], ["O", 0.655, 0.4257, 0.9463], ["Nb", 0.6895, 0.9737, 0.6918], ["O", 0.2783, 0.2031, 0.9362], ["Nb", 0.816, 0.9498, 0.4895], ["Al", 0.6151, 0.3594, 0.6658], ["O", 0.3157, 0.8914, 0.5228], ["Al", 0.4315, 0.3441, 0.5998], ["O", 0.8534, 0.3784, 0.4233], ["O", 0.6186, 0.6293, 0.4307], ["O", 0.7325, 0.5414, 0.4856], ["O", 0.5169, 0.2453, 0.9527], ["O", 0.9766, 0.0421, 0.9242], ["O", 0.5934, 0.8304, 0.5905], ["O", 0.956, 0.7857, 0.7358], ["O", 0.4039, 0.3995, 0.4277], ["Nb", 0.6115, 0.6179, 0.7109], ["O", 0.7521, 0.2396, 0.4809], ["O", 0.3633, 0.2314, 0.5762], ["Al", 0.8317, 0.2196, 0.6732], ["O", 0.3052, 0.7104, 0.6115], ["O", 0.7508, 0.3337, 0.6711], ["Al", 0.3944, 0.3223, 0.8488], ["O", 0.2001, 0.6513, 0.909], ["O", 0.7114, 0.0258, 0.5883], ["O", 0.1875, 0.8571, 0.759], ["O", 0.8614, 0.3693, 0.5124], ["O", 0.9133, 0.735, 0.4524], ["O", 0.567, 0.3287, 0.6212], ["O", 0.5267, 0.6235, 0.8061], ["Al", 0.0629, 0.1171, 0.6861], ["O", 0.0855, 0.1233, 0.4355], ["O", 0.5425, 0.729, 0.4989], ["O", 0.5235, 0.1459, 0.7726], ["O", 0.4499, 0.2341, 0.881], ["O", 0.3899, 0.1072, 0.6592], ["Al", 0.6075, 0.6099, 0.4778], ["O", 0.7655, 0.8725, 0.658], ["O", 0.4809, 0.9336, 0.4604], ["O", 0.9002, 0.9807, 0.4518], ["O", 0.7563, 0.66, 0.7119], ["O", 0.7311, 0.2342, 0.5622], ["O", 0.6691, 0.1576, 0.991], ["O", 0.4942, 0.3983, 0.8253], ["O", 0.3303, 0.2347, 0.817], ["O", 0.1555, 0.7699, 0.6834], ["O", 0.722, 0.6721, 0.5458], ["O", 0.3131, 0.4122, 0.8738], ["O", 0.3361, 0.2878, 0.6349], ["O", 0.3045, 0.1929, 0.7259], ["O", 0.0341, 0.6188, 0.5215], ["O", 0.2606, 0.2454, 0.4566], ["O", 0.1723, 0.083, 0.8874], ["O", 0.7077, 0.4653, 0.5817], ["Al", 0.6393, 0.1547, 0.4707], ["O", 0.3228, 0.1176, 0.5168], ["O", 0.1444, 0.2117, 0.5881], ["O", 0.8428, 0.6462, 0.8452], ["O", 0.3932, 0.0191, 0.8961], ["O", 0.8272, 0.0725, 0.5213], ["O", 0.6387, 0.7787, 0.8437], ["O", 0.9676, 0.5065, 0.4698], ["O", 0.7203, 0.8273, 0.4654], ["O", 0.6204, 0.152, 0.4237], ["O", 0.4852, 0.0315, 0.5578], ["Al", 0.8113, 0.7677, 0.7395], ["O", 0.4844, 0.5368, 0.4849], ["O", 0.741, 0.7402, 0.7795], ["O", 0.5865, 0.5041, 0.7454], ["O", 0.6356, 0.8813, 0.5299], ["O", 0.038, 0.8202, 0.9312], ["Al", 0.5076, 0.0068, 0.7604], ["O", 0.9035, 0.8536, 0.5206], ["O", 0.7333, 0.662, 0.6235], ["Al", 0.3472, 0.8989, 0.4749], ["O", 0.3449, 0.636, 0.8585], ["Al", 0.0739, 0.2303, 0.5483], ["O", 0.3937, 0.4936, 0.61], ["Al", 0.3748, 0.4465, 0.4711], ["Nb", 0.3946, 0.9102, 0.9378], ["Nb", 0.033, 0.673, 0.4717], ["O", 0.6689, 0.0161, 0.4783], ["Al", 0.5939, 0.7435, 0.5476], ["O", 0.5171, 0.3422, 0.5569], ["Al", 0.2184, 0.7796, 0.5293], ["O", 0.9076, 0.7262, 0.5872], ["O", 0.3108, 0.6655, 0.5374], ["Nb", 0.7552, 0.7189, 0.8719], ["O", 0.4299, 0.0355, 0.9632], ["O", 0.9595, 0.2037, 0.6923], ["Al", 0.5956, 0.8783, 0.4838], ["O", 0.6992, 0.6233, 0.9061], ["O", 0.5291, 0.2682, 0.6909], ["O", 0.7458, 0.2148, 0.9153], ["O", 0.3539, 0.4078, 0.6864], ["O", 0.2883, 0.5605, 0.4703], ["O", 0.1541, 0.045, 0.9703]]}, "definitions": "The barrier for holes is the channel's valence edge less the insulator's, and that for electrons is the insulator's conduction edge less the channel's. By our own rule, the glass's valence edge passes over one filled level for every 20 anions, which in oxides usually puts it 0.2 to 0.7 eV under the highest, and with nitrogen can put it further. Its conduction edge passes over up to as many empty levels that are spread over fewer than ten atoms.", "run_times": ["r²SCAN and HSE06 on the channel's crystal in our DFT code (8 atoms): 52 s on 16 vCPUs (AMD EPYC).", "melt, quench and vibrations of the glass with PET-MAD, 6 runs (108 atoms): 1,263 to 2,820 s each on 4 vCPUs (AMD EPYC, Intel Xeon).", "r²SCAN relaxation of the glass in our DFT code, 6 runs (108 atoms): 169 to 514 s each on 16 vCPUs (AMD EPYC, Intel Xeon).", "levels of the glass in our DFT code, once with HSE06 and twice with dielectric-dependent PBE0, 6 runs (108 atoms): 266 to 486 s each on 16 vCPUs (AMD EPYC, Intel Xeon).", "melt and quench of the insulator on the channel with PET-MAD, 10 runs (262 atoms): 832 to 2,066 s each on 16 vCPUs (AMD EPYC).", "r²SCAN relaxation of the stack in our DFT code, 10 runs (262 atoms): 267 to 650 s each on 16 vCPUs (AMD EPYC, Intel Xeon)."]}